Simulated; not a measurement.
{"formula": "Ba3As2P4O16", "space_group": "C2/c", "property": "electric field gradients and quadrupole couplings", "method": {"name": "r²SCAN", "program": "dft", "known_error": "In our tests on 74 crystals, 83 quadrupole couplings of various elements lay typically 10% from the measured ones, and within 25% four times in five, though small ones can be far off."}, "notes": ["The gradients are for atoms at rest. Vzz is the tensor's principal value of largest size. A coupling is the size of eQVzz/h, for the isotope's tabulated quadrupole moment Q (Stone, IAEA, INDC(NDS)-0833, 2021). A site's number counts its element's sites in the structure's order.", "The remaining notes are on the crystal's structure and ground state.", "The gap in r²SCAN is typically 20 to 30% too narrow, by our tests."], "structure": {"cell": {"a": 20.761, "b": 8.51, "c": 8.934, "beta": 107.73}, "sites": [["Ba", "4e", 0, 0.0321, 0.25], ["Ba", "8f", 0.2125, 0.0695, 0.7742], ["As", "8f", 0.0946, 0.4818, 0.6779], ["P", "8f", 0.1185, 0.2011, 0.0099], ["P", "8f", 0.1413, 0.3057, 0.4436], ["O", "8f", 0.0657, 0.2972, 0.3834], ["O", "8f", 0.0838, 0.07, 0.072], ["O", "8f", 0.0844, 0.3641, 0.0389], ["O", "8f", 0.1027, 0.1924, 0.8319], ["O", "8f", 0.163, 0.381, 0.6169], ["O", "8f", 0.1647, 0.4337, 0.339], ["O", "8f", 0.1823, 0.1588, 0.4561], ["O", "8f", 0.1945, 0.2054, 0.0928]], "relaxed_in": "r²SCAN", "starting_structure": "a guess, made by putting other elements into another crystal's structure, and relaxing or resizing it with learned potentials"}, "values": {"sites": {"Ba1": {"Vzz_1e21_V_per_m2": 5.97, "asymmetry": 0.77, "isotope": "137Ba", "quadrupole_coupling_size_MHz": 34.1, "highest_NQR_line_MHz": 18.7}, "Ba2": {"Vzz_1e21_V_per_m2": 6.5, "asymmetry": 0.68, "isotope": "137Ba", "quadrupole_coupling_size_MHz": 37.1, "highest_NQR_line_MHz": 20.0}, "As": {"Vzz_1e21_V_per_m2": -27.1, "asymmetry": 0.12, "Vzz_axis": "at 55° to its shortest bond (to O)", "isotope": "75As", "quadrupole_coupling_size_MHz": 204, "highest_NQR_line_MHz": 102}, "P1": {"Vzz_1e21_V_per_m2": 5.46, "asymmetry": 0.07}, "P2": {"Vzz_1e21_V_per_m2": -6.38, "asymmetry": 0.5}, "O1": {"Vzz_1e21_V_per_m2": 6.91, "asymmetry": 0.11, "isotope": "17O", "quadrupole_coupling_size_MHz": 4.28, "highest_NQR_line_MHz": 1.28}, "O2": {"Vzz_1e21_V_per_m2": 7.62, "asymmetry": 0.1, "isotope": "17O", "quadrupole_coupling_size_MHz": 4.72, "highest_NQR_line_MHz": 1.41}, "O3": {"Vzz_1e21_V_per_m2": 13.2, "asymmetry": 0.33, "isotope": "17O", "quadrupole_coupling_size_MHz": 8.14, "highest_NQR_line_MHz": 2.39}, "O4": {"Vzz_1e21_V_per_m2": 7.52, "asymmetry": 0.14, "isotope": "17O", "quadrupole_coupling_size_MHz": 4.65, "highest_NQR_line_MHz": 1.39}, "O5": {"Vzz_1e21_V_per_m2": 10.4, "asymmetry": 0.76, "isotope": "17O", "quadrupole_coupling_size_MHz": 6.44, "highest_NQR_line_MHz": 1.77}, "O6": {"Vzz_1e21_V_per_m2": 10.8, "asymmetry": 0.76, "isotope": "17O", "quadrupole_coupling_size_MHz": 6.71, "highest_NQR_line_MHz": 1.85}, "O7": {"Vzz_1e21_V_per_m2": 7.91, "asymmetry": 0.11, "isotope": "17O", "quadrupole_coupling_size_MHz": 4.9, "highest_NQR_line_MHz": 1.47}, "O8": {"Vzz_1e21_V_per_m2": 7.78, "asymmetry": 0.18, "isotope": "17O", "quadrupole_coupling_size_MHz": 4.82, "highest_NQR_line_MHz": 1.44}}}, "ground_state": {"method": "r²SCAN", "program": "dft", "energy_above_hull_meV_per_atom": 0, "magnetic_order": "none"}, "notes_on_the_results": {"notes": ["Among the atoms of As, Vzz lies along 2 different directions.", "By Löwdin's projections, As's p orbital along the axis of Vzz holds 0.89 electrons, and the two across it 0.52 each on average. These counts move charge from anions to cations, so they compare only between sites with like neighbours, and to about 0.03 electron. In our tests such counts followed large changes of a gradient, but not always those of about 10%."]}, "run_times": {"this_property": ["r²SCAN single point with electric field gradients (50 atoms, 60 k-points): 25 s on 16 vCPUs (AMD EPYC).", "r²SCAN single point (50 atoms, 60 k-points): 48 s on 16 vCPUs (AMD EPYC).", "Together these used 19 vCPU-minutes."]}}